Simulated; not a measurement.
{"formula": "CdCo2F6", "space_group": "P-31m", "property": "orbital make-up of the electronic states", "method": {"name": "r²SCAN+U (U = 2.3 eV on Co), with Löwdin's projections of the states", "program": "our DFT code", "known_error": "In our tests on eleven compounds of Cr to Ni, VASP's U, which acts on other orbitals than our DFT code's, gave the d states 1 to 9 points more of the valence edge, in one made the lowest empty state another band's, and moved the d states' centre up by up to 0.4 eV and the anion's p down by up to 0.6 in the five where those were compared, while another choice of orbitals often changes a share by 10 to 60% of itself."}, "notes": ["Our DFT code projects the states on free atoms' orbitals, made orthogonal by Löwdin's method, and our own script averages over energy, so counts and shares are approximate.", "A shell's centre is the mean energy of the middle 80% of its filled states, over all its element's atoms, and its marks are the means around their 10% and 90% points. Its count includes its share of the bonds, so a formally empty shell has one too.", "What a shell has below the lowest energy that is counted, as in the 2s bands of N, O and F, is left out, so its count can be short.", "In our tests against measurement (in arXiv:1505.05245 and arXiv:2007.11150), r²SCAN put the d states of Zn and Cd 1.6 to 3.2 eV too high.", "Energies are from the valence-band top, and states are counted down to −12 eV, or −17 for Cd 4d. A shell may have gaps between its marks, so its centre is a mean and needn't be a level. Weight in a distant band can pull a mark far out, and the centre too.", "The U lowers the filled states of the shell that it acts on and raises the empty ones, so these figures depend on its size.", "The shares of the highest filled and the lowest empty state are means over any states that are degenerate with them. Those within 0.3 eV can differ, since a flatter band nearby can outweigh that state.", "The remaining notes are on the crystal's structure and ground state.", "In our tests on five chlorides and bromides, the gap in r²SCAN with a U was up to 1.5 eV too narrow. We have tested no fluoride, whose gap may be several eV too narrow.", "r²SCAN+U can choose the wrong magnetic order, or give one to a crystal that really has none."], "caution": "Some of these results are doubtful; see the notes after them.", "structure": {"cell": {"a": 5.327, "c": 4.681}, "sites": [["Cd", "1a", 0, 0, 0], ["Co", "2d", "1/3", "2/3", 0.5], ["F", "6k", 0.3471, 0, 0.2719]], "relaxed_in": "r²SCAN+U (U = 2.3 eV on Co)", "starting_structure": "a calculated one from the Alexandria database"}, "values": {"filled_shells": {"Cd 4d": {"electrons_per_atom": 10.0, "centre_eV": -6.49, "lower_mark_eV": -7.2, "upper_mark_eV": -3.9}, "Co 3d": {"electrons_per_atom": 7.1, "centre_eV": -2.14, "lower_mark_eV": -5.3, "upper_mark_eV": -0.2}, "F 2p": {"electrons_per_atom": 5.8, "centre_eV": -3.97, "lower_mark_eV": -5.9, "upper_mark_eV": -2.1}}, "shares_within_0.3_eV_of_the_valence_band_top_percent": {"Co 3d": 88, "F 2p": 11, "the rest": 1}, "shares_within_0.3_eV_of_the_conduction_band_bottom_percent": {"F 2p": 3, "the rest": 97}, "shares_of_the_highest_filled_state_percent": {"Co 3d": 85, "F 2p": 14}, "shares_of_the_lowest_empty_state_percent": {"F 2p": 1, "the rest": 99}}, "ground_state": {"method": "r²SCAN+U", "program": "our DFT code", "energy_above_hull_meV_per_atom": 25, "magnetic_order": "antiferromagnetic", "kind_of_order_is_decided_in_this_method": false}, "notes_on_the_results": {"notes": ["The rest of the states lies in shells that aren't named, such as most elements' outer s, or in no orbital, as between the atoms. At the conduction-band bottom it is so large that the named shells are a poor description. Most metals' empty p shells aren't projected on, so their neighbours' counts and shares take in part of that weight.", "The remaining notes are on the crystal's structure and ground state.", "The magnetic order is undecided, since the lowest states are too close to rank with confidence.", "The gap depends on the order: in r²SCAN+U and on the same k-points, another state, with a net moment of 6.0 μB per formula unit, has a gap that is 0.12 eV narrower.", "The electrons with a U may settle in several states, and this is the lowest that a search found in this cell."]}, "run_times": {"this_property": ["Our DFT code, r²SCAN+U single point with density of states (18 atoms, 108 k-points, 864-point k-mesh for the density of states, spin-polarised): 35 s on 16 vCPUs (Intel Xeon)."]}}